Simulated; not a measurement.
{"formula": "Sc5Mg4", "space_group": "I4/mmm", "property": "electric field gradients and quadrupole couplings", "method": {"name": "r²SCAN", "program": "dft", "known_error": "In our tests on 74 crystals, none a known magnet or with a U, 83 quadrupole couplings lay typically 10% from the measured ones, but small ones can be far off, and in four salts with nearly degenerate d orbitals Fe's Mössbauer splittings were mostly 1.6 to 3 times too large."}, "notes": ["The gradients are for atoms at rest. Vzz is the tensor's principal value of largest size. A coupling is the size of eQVzz/h, for the isotope's tabulated quadrupole moment Q (Stone, IAEA, INDC(NDS)-0833, 2021). A site's number counts its element's sites in the structure's order.", "The gradients are those of the magnetic state, whose order, uneven filling of the orbitals or slight distortion can give a site a gradient or an asymmetry that the structure's symmetry forbids. Where it makes a site's atoms differ, the largest is given. An NQR line leaves out the hyperfine field of that order, which would split it.", "The remaining notes are on the crystal's structure and ground state.", "r²SCAN can give a metal moments that are too large, or that the real one lacks, and can choose the wrong order."], "caution": "Some of these results are doubtful; see the notes after them.", "values": {"sites": {"Sc1": {"Vzz_1e21_V_per_m2": -2.28, "asymmetry": 0.0, "Vzz_axis": "along c", "isotope": "45Sc", "quadrupole_coupling_size_MHz": 12.1, "highest_NQR_line_MHz": 2.59}, "Sc2": {"Vzz_1e21_V_per_m2": -0.59, "asymmetry": 0.72, "Vzz_axis": "at right angles to c", "isotope": "45Sc", "quadrupole_coupling_size_MHz": 3.13, "highest_NQR_line_MHz": 0.634}, "Mg": {"Vzz_1e21_V_per_m2": 0.33, "asymmetry": 0.9, "isotope": "25Mg", "quadrupole_coupling_size_MHz": 1.61, "highest_NQR_line_MHz": 0.433}}}, "structure": {"cell": {"a": 9.601, "c": 4.67}, "sites": [["Sc", "2a", 0, 0, 0], ["Sc", "8h", 0.3352, 0.3352, 0], ["Mg", "8i", 0.3367, 0, 0]], "relaxed_in": "r²SCAN", "starting_structure": "a calculated one from the Alexandria database"}, "ground_state": {"method": "r²SCAN", "program": "dft", "energy_above_hull_meV_per_atom": 46, "magnetic_order": "antiferromagnetic", "kind_of_order_is_decided_in_this_method": false}, "notes_on_the_results": {"notes": ["At Mg, a coarser mesh of k-points may change the gradient by up to a quarter, or by 0.04 × 10²¹ V/m² where it is small.", "Where the asymmetry is near 1, Vzz's sign and axis say little.", "The remaining notes are on the crystal's structure and ground state.", "The magnetic order is undecided, since the lowest states are too close to rank with confidence."]}, "run_times": {"this_property": ["r²SCAN single point with electric field gradients, 2 runs (18 atoms, spin-polarised): 31 s (275 k-points) and 41 s (448 k-points) on 16 vCPUs (AMD EPYC)."]}}